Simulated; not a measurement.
{"title": "HF breaking the Si–O back bond of (*O)₂SiF(OH), on α-quartz SiO₂(0001) with 9.7 geminal silanols per nm²", "sort": "cleavage of a back bond", "process": "chemical etching, by neutral molecules or atoms in a vacuum, with no ions, light or solvent", "equation": "(*O)₂SiF(OH) + HF(g) → (*O)SiF₂(OH) + *OH", "notation": "A star marks an atom that is bound to the rest of the solid, a dot a dangling bond, and (g) one molecule or atom in the gas.", "surface": "α-quartz SiO₂(0001) with 9.7 geminal silanols per nm². On the reacting Si atom, F took the place of OH.", "molecules": ["HF, hydrogen fluoride"], "series": [{"series": "A molecule breaks one of a surface atom's bonds (the proton's relay: none; the surface: α-quartz SiO₂(0001) with 9.7 geminal silanols per nm²; the site: 1; the bond: to *O (a back bond); the atom's end groups: F(OH); the atom's bonds to the solid: 2)", "what_changes": "the etchant", "here": "HF"}, {"series": "A molecule breaks one of a surface atom's bonds (the etchant: HF; the surface: α-quartz SiO₂(0001) with 9.7 geminal silanols per nm²; the site: 1; the bond: to *O (a back bond); the atom's end groups: F(OH); the atom's bonds to the solid: 2)", "what_changes": "the proton's relay", "here": "none"}, {"series": "A molecule breaks one of a surface atom's bonds (the etchant: HF; the proton's relay: none; the surface: α-quartz SiO₂(0001) with 9.7 geminal silanols per nm²; the site: 1; the bond: to *O (a back bond); the atom's bonds to the solid: 2)", "what_changes": "the atom's end groups", "here": "F(OH)"}, {"series": "A molecule breaks one of a surface atom's bonds (the etchant: HF; the proton's relay: none; the atom's end groups: F(OH); the atom's bonds to the solid: 2; the kind of bond: one to the solid)", "what_changes": "the surface and its site", "here": "α-quartz SiO₂(0001) with 9.7 geminal silanols per nm²; site 1; (*O)₂SiF(OH); bond to *O (a back bond)"}], "method": {"slab": "The slab was cut from the bulk crystal, with five planes of Si. Its lowest layers are held at the bulk's places, and their cut bonds are capped with OH. Its top was annealed with the learned potential PET-MAD-S 1.6, and r²SCAN+rVV10 then chose among several forms. For this record DFT relaxed all but the 56 held atoms of the slab's 146 (Si₃₅H₂₇O₈₃F), in a periodic cell of 12.88 by 12.88 Å at 120° (1.44 nm²) that is 25 Å high.", "dft": "Plane-wave PAW DFT, with a cutoff of 570 eV (around which the plane waves fade out), the Γ point alone, Gaussian smearing of 0.01 eV and a dipole correction. Each gas is one molecule in a box, at the same cutoff. Structures were converged on r²SCAN+rVV10's own forces, to 0.03 eV/Å unless a doubt says otherwise, by our optimiser, in which a learned potential only chooses the next point. Each energy is then a single point with a search for lower electronic states, magnetic ones included. The values in HSE06-D3(BJ), rev-vdW-DF2, RPBE and ωB97M-V are such single points on r²SCAN+rVV10's structures, and not those methods' own minima or saddles. RPBE has no dispersion term, so can put a state that dispersion binds, as it does a large adsorbed molecule, far too high.", "search": "Paths were searched with the potential PET-MAD (PET-MAD-S 1.6, learned from r²SCAN without spin), with D3(BJ) added. From 2 choices of reacting atoms it relaxed 154 poses with the bonds half made, tried to climb from 4 of them to saddles, and drove the bonds from 16 other starts, and found 17 paths, repeats included. 4 of the lowest paths were then tried in DFT. The record gives one that runs downhill from the gas if there is one, and otherwise the lowest, preferring those without side reactions. Each saddle has a negative curvature in DFT, and was followed down on both sides. A lower path, or another reaction altogether, may exist. Any barrier between the gas and the path's start wasn't searched for in DFT. Beside those counts, a second search from 22 new starts, with another learned potential, offered DFT two further paths. The lowest product was also sought by a second search, from new starts.", "clusters": "A value “on a cluster” is the slab's in ωB97M-V, plus the named method's less ωB97M-V's on H6F2O3Si2, which is cut from each structure around the reacting atoms, with H on its 4 cut bonds. A gas is its own cluster. Those runs are the DFT code's, all-electron and scalar-relativistic, with the functionals in x2c-TZVPPall with added diffuse functions, and with no counterpoise correction. CCSD(T) is on restricted Hartree–Fock orbitals, with a frozen core and frozen natural orbitals, in x2c-TZVPPall, and MP2 adds the step to x2c-QZVPPall with diffuse functions, without extrapolating. Whatever the cluster leaves out, such as most of a molecule's binding by dispersion, stays the hybrid's. As a test of the cut, the change from r²SCAN+rVV10 to ωB97M-V in the barrier differs by 0.04 eV between cluster and slab, or 3% of that value. The lowest product has a cluster of its own, around its reacting atoms and any other changed bonds, which is cut from the surface before the step too. No test of that cut is given.", "zero_point_terms": "They are harmonic, from the vibrations of 9 atoms at and around the reacting bonds, with all the others held.", "warnings": "The optimiser's points go through the program's interface for dynamics, which can warn of a trajectory's energy whenever the search jumps to an unrelated structure. A real change of electronic state at a given structure shows against its single point, and is then listed as a doubt."}, "known_errors": ["Where 17 saddles from the same search were set against experiments, mostly for small molecules on silicon and metals, r²SCAN+rVV10's energy from the gas was off by 0.38 eV on average (70% of their mean size), and too low in 16. Against seven measured activation energies of eliminations from silanes, halodisilanes and germanes in the gas, r²SCAN+rVV10 with zero-point terms was off by 0.18 eV on average (8%), and missed our mark on the changes between like reactions (0.28 eV off, or about 100% of their mean size). On those molecules ωB97M-V (7%) and CCSD(T) (5%) met our marks. The highest step of one atom's removal didn't predict the measured activation energies of eight whole etches of Si and SiO₂, and missed our mark. Three of those, all by halogens or their atoms, had a stage for which no path to a stable product was found, and the other five were off by 0.8 eV on average (about 80%).", "In a random 44 steps with a whole barrier, a harder search from another seed moved that by a mean 0.04 eV (3%), and lowered no highest saddle by over 0.05 eV, but in two it found only a barrier 0.3 or 0.5 eV (5 or 48%) higher. Of eight with a partial or stray path, it lowered one by 1.05 eV (75% of those barriers' mean). Of 11 with no barrier, it gave a saddle in one. ", "Energies are electronic ones, extrapolated to no smearing, with no zero-point, thermal or entropy terms and no spin–orbit coupling. They hold for this slab and coverage, and the slab's size wasn't varied for this case."], "reacting_bonds": {"mechanism_searched": "The reacting Si atom gains F, and the O atom from which it parts gains H.", "site_and_mechanism": "directly", "bonds_to_form": ["Si85–F147", "O78–H148"], "bonds_to_break": ["F147–H148", "Si85–O78"]}, "outcome": "One saddle was found on the path.", "values": [{"quantity": "barrier", "definition": "The energy of the saddle less that of the adsorbed complex. The path itself starts 0.30 eV above the latter, and no barrier between those two was calculated.", "eV": {"r²SCAN+rVV10": 1.63, "CCSD(T) on a cluster": 1.78, "HSE06-D3(BJ)": 1.75, "rev-vdW-DF2": 1.63, "RPBE": 1.73, "ωB97M-V": 1.68}, "agreement": "The slab's 4 methods with dispersion span 0.12 eV, or 7% of r²SCAN+rVV10's value.", "zero_point_term_to_add_eV": {"r²SCAN+rVV10": -0.05}}, {"quantity": "saddle's energy from the gas", "definition": "The energy of the saddle less that of the reactants apart. It's negative where the saddle lies below the gas's level.", "eV": {"r²SCAN+rVV10": 1.06, "CCSD(T) on a cluster": 1.32, "HSE06-D3(BJ)": 1.23, "rev-vdW-DF2": 1.11, "RPBE": 1.49, "ωB97M-V": 1.21}, "agreement": "The slab's 4 methods with dispersion agree on the sign, and span 0.17 eV, or 16% of r²SCAN+rVV10's value. RPBE, without dispersion, has the same sign as r²SCAN+rVV10.", "zero_point_term_to_add_eV": {"r²SCAN+rVV10": 0.04}}, {"quantity": "reverse barrier", "definition": "The energy of the saddle less that of the path's end.", "eV": {"r²SCAN+rVV10": 1.19, "CCSD(T) on a cluster": 1.36, "HSE06-D3(BJ)": 1.2, "rev-vdW-DF2": 1.11, "RPBE": 1.17, "ωB97M-V": 1.27}, "agreement": "The slab's 4 methods with dispersion span 0.16 eV, or 13% of r²SCAN+rVV10's value.", "zero_point_term_to_add_eV": {"r²SCAN+rVV10": -0.07}}, {"quantity": "adsorption energy", "definition": "The energy of the adsorbed complex less that of the reactants apart. It's negative where the gas binds, before it reacts. Only places near the reacting sites were searched.", "eV": {"r²SCAN+rVV10": -0.57, "CCSD(T) on a cluster": -0.46, "HSE06-D3(BJ)": -0.52, "rev-vdW-DF2": -0.52, "RPBE": -0.24, "ωB97M-V": -0.47}, "agreement": "The slab's 4 methods with dispersion agree on the sign, and span 0.10 eV, or 18% of r²SCAN+rVV10's value. RPBE, without dispersion, has the same sign as r²SCAN+rVV10.", "zero_point_term_to_add_eV": {"r²SCAN+rVV10": 0.09}}, {"quantity": "reaction energy", "definition": "The energy of the path's end less that of the reactants apart. It's negative where the step releases energy. The product is the minimum in which this path ends, and may not be the lowest.", "eV": {"r²SCAN+rVV10": -0.13, "CCSD(T) on a cluster": -0.03, "HSE06-D3(BJ)": 0.03, "rev-vdW-DF2": 0.01, "RPBE": 0.32, "ωB97M-V": -0.06}, "agreement": "The slab's 4 methods with dispersion lie on both sides of zero, and span 0.16 eV, or 123% of r²SCAN+rVV10's value. RPBE, without dispersion, has the opposite sign to r²SCAN+rVV10.", "zero_point_term_to_add_eV": {"r²SCAN+rVV10": 0.1}}, {"quantity": "reaction energy to the lowest product found", "definition": "The same equation's energy, to the lowest product of a separate search over sites and conformers, which a learned potential proposed and DFT relaxed. No path to that product was calculated. This case's series take this value. Its route or site: directly. In it O77 is bonded to H148 and Si70; Si85 is bonded to F146, F147, O78 and O138; F147 is bonded to Si85; H148 is bonded to O77.", "eV": {"r²SCAN+rVV10": -0.4, "CCSD(T) on a cluster": -0.29, "HSE06-D3(BJ)": -0.22, "rev-vdW-DF2": -0.25, "RPBE": -0.04, "ωB97M-V": -0.33}, "agreement": "The slab's 4 methods with dispersion agree on the sign, and span 0.18 eV, or 45% of r²SCAN+rVV10's value. RPBE, without dispersion, has the same sign as r²SCAN+rVV10."}], "rate_constants": {"about": "log₁₀ of rates in s⁻¹ over one saddle at one site, by harmonic transition-state theory. Each takes its method's energies, and r²SCAN+rVV10's quantum vibrations of the atoms that the zero-point terms cover, with those under 50 cm⁻¹ raised to that. The spread is that of the methods with dispersion. It isn't the whole error, since tunnelling, other paths, anharmonic motion and the other atoms' entropy are left out. None is given where a barrier is too low for the theory, or from a molecule that the method binds by under 3kT. They haven't been checked against measurements, and aren't rates of growth or etching.", "tables": [{"of": "From the gas over the saddle. It's for a free site and an ideal gas at 1 Torr, and holds while adsorbed molecules mostly desorb again. None is given where they would mostly fill the site.", "rates": [{"celsius": 25, "log10_per_second": {"r²SCAN+rVV10": -15.5, "CCSD(T) on a cluster": -20.0, "HSE06-D3(BJ)": -18.5, "rev-vdW-DF2": -16.4, "RPBE": -22.8, "ωB97M-V": -18.1}, "spread_in_decades": 4.5}, {"celsius": 250, "log10_per_second": {"r²SCAN+rVV10": -7.8, "CCSD(T) on a cluster": -10.4, "HSE06-D3(BJ)": -9.5, "rev-vdW-DF2": -8.3, "RPBE": -12.0, "ωB97M-V": -9.3}, "spread_in_decades": 2.6}, {"celsius": 600, "log10_per_second": {"r²SCAN+rVV10": -3.6, "CCSD(T) on a cluster": -5.2, "HSE06-D3(BJ)": -4.6, "rev-vdW-DF2": -3.9, "RPBE": -6.1, "ωB97M-V": -4.5}, "spread_in_decades": 1.6}]}, {"of": "From the adsorbed complex over the saddle. The molecule can desorb instead, so this doesn't rank gases by how readily they react.", "rates": [{"celsius": 25, "log10_per_second": {"r²SCAN+rVV10": -14.3, "CCSD(T) on a cluster": -16.9, "HSE06-D3(BJ)": -16.4, "rev-vdW-DF2": -14.3, "RPBE": -16.1, "ωB97M-V": -15.2}, "spread_in_decades": 2.6}, {"celsius": 250, "log10_per_second": {"r²SCAN+rVV10": -2.8, "CCSD(T) on a cluster": -4.3, "HSE06-D3(BJ)": -4.0, "rev-vdW-DF2": -2.8, "RPBE": -3.8, "ωB97M-V": -3.3}, "spread_in_decades": 1.5}, {"celsius": 600, "log10_per_second": {"r²SCAN+rVV10": 3.3, "CCSD(T) on a cluster": 2.4, "HSE06-D3(BJ)": 2.6, "rev-vdW-DF2": 3.3, "RPBE": null, "ωB97M-V": 3.0}, "spread_in_decades": 0.9}]}, {"of": "Backwards from the path's end over the saddle.", "rates": [{"celsius": 25, "log10_per_second": {"r²SCAN+rVV10": -6.5, "CCSD(T) on a cluster": -9.3, "HSE06-D3(BJ)": -6.6, "rev-vdW-DF2": -5.0, "RPBE": -6.1, "ωB97M-V": -7.8}, "spread_in_decades": 4.3}, {"celsius": 250, "log10_per_second": {"r²SCAN+rVV10": 1.7, "CCSD(T) on a cluster": 0.1, "HSE06-D3(BJ)": 1.6, "rev-vdW-DF2": 2.5, "RPBE": 1.9, "ωB97M-V": 0.9}, "spread_in_decades": 2.4}, {"celsius": 600, "log10_per_second": {"r²SCAN+rVV10": 6.0, "CCSD(T) on a cluster": 5.1, "HSE06-D3(BJ)": 6.0, "rev-vdW-DF2": 6.5, "RPBE": 6.1, "ωB97M-V": 5.6}, "spread_in_decades": 1.4}]}]}, "states": {"about": "All of these are r²SCAN+rVV10's, unless a key names another method. An atom's number is its place in the cell, and a bonded neighbour is any atom within about 1.3 times the sum of the covalent radii, which at a saddle can be a mere contact. Energies count from the surface before the step, with any arriving gas far away. An imaginary wavenumber is from DFT's curvature along a direction that the optimiser's model gave, so its size is a lower limit. Stiff vibrations are the harmonic ones above 1300 cm⁻¹, of the atoms around the reacting bonds alone. A slab's gap and edges are those of the whole thin slab at its k-points, surface states and underside included, so they aren't the material's own. Where a molecule has no bound empty level, its LUMO is a state of its box. The dipole is the whole cell's, and is positive where its positive end is on top.", "in_order": [{"state": "the surface before the step", "is": "a minimum", "lengths_Å": {"Si85–O78": 1.61}, "stiff_vibrations_per_cm": [3359], "bonded_neighbours_Å": {"O78": "Si85 1.61, Si66 1.62", "Si85": "F146 1.59, O138 1.61, O78 1.61, O77 1.61"}, "bader_charges_e": {"O78": -1.68, "Si85": 3.36}, "gap_eV": {"r²SCAN+rVV10": 6.28, "HSE06-D3(BJ)": 7.47}, "band_edges_from_the_vacuum_eV": {"r²SCAN+rVV10": {"highest_filled": -8.2, "lowest_empty": -1.92}, "HSE06-D3(BJ)": {"highest_filled": -9.13, "lowest_empty": -1.66}}, "dipole_e_Å": -0.08, "angles_deg": {"Si85–O78–Si66": 140}}, {"state": "the arriving gas", "is": "a molecule of HF", "lengths_Å": {"F147–H148": 0.92}, "stiff_vibrations_per_cm": [4095], "bonded_neighbours_Å": {"F147": "H148 0.92", "H148": "F147 0.92"}, "bader_charges_e": {"F147": -0.72, "H148": 0.72}, "homo_lumo_gap_eV": {"r²SCAN+rVV10": 9.73, "HSE06-D3(BJ)": 10.74}}, {"state": "the adsorbed complex", "is": "a minimum off the path, the lowest that was found with the gas whole, which may lie at another site", "energy_eV": -0.57, "lengths_Å": {"F147–H148": 0.97, "H148–O132": 1.53, "F147–H128": 1.63}, "stiff_vibrations_per_cm": [3129, 3366], "bonded_neighbours_Å": {"H128": "O122 0.98", "O132": "H139 0.97, Si86 1.64", "F147": "H148 0.97", "H148": "F147 0.97"}, "bader_charges_e": {"H128": 0.67, "O132": -1.45, "F147": -0.77, "H148": 0.74, "sum over the atoms from the gas": -0.03}, "gap_eV": {"r²SCAN+rVV10": 6.32, "HSE06-D3(BJ)": 7.51}, "dipole_e_Å": -0.22}, {"state": "the path's start", "is": "a minimum", "energy_eV": -0.27, "lengths_Å": {"Si85–F147": 3.29, "O78–H148": 1.67, "F147–H148": 0.95, "Si85–O78": 1.63}}, {"state": "the saddle", "is": "a saddle", "energy_eV": 1.06, "lengths_Å": {"Si85–F147": 1.9, "O78–H148": 1.06, "F147–H148": 1.33, "Si85–O78": 1.78}, "angles_deg": {"H148–F147–Si85": 74, "O78–Si85–F147": 72, "F147–H148–O78": 129, "Si85–O78–H148": 85}, "imaginary_wavenumber_per_cm": 339, "stiff_vibrations_per_cm": [2383, 3542], "bonded_neighbours_Å": {"O78": "H148 1.06, Si66 1.67, Si85 1.78", "Si85": "F146 1.60, F147 1.90, O138 1.60, O77 1.67, O78 1.78", "F147": "Si85 1.90", "H148": "O78 1.06"}, "bader_charges_e": {"O78": -1.57, "Si85": 3.36, "F147": -0.81, "H148": 0.67, "sum over the atoms from the gas": -0.14}, "gap_eV": {"r²SCAN+rVV10": 6.19, "HSE06-D3(BJ)": 7.38}, "dipole_e_Å": -0.25}, {"state": "the path's end", "is": "a minimum", "energy_eV": -0.13, "lengths_Å": {"Si85–F147": 1.58, "O78–H148": 0.96, "F147–H148": 3.27, "Si85–O78": 2.77}, "stiff_vibrations_per_cm": [3370, 3772], "bonded_neighbours_Å": {"O78": "H148 0.96, Si66 1.62", "Si85": "F146 1.58, F147 1.58, O138 1.62, O77 1.62", "F147": "Si85 1.58", "H148": "O78 0.96"}, "bader_charges_e": {"O78": -1.45, "Si85": 3.37, "F147": -0.86, "H148": 0.62, "sum over the atoms from the gas": -0.24}, "gap_eV": {"r²SCAN+rVV10": 6.26, "HSE06-D3(BJ)": 7.45}, "dipole_e_Å": -0.16}]}, "structures": {"about": "Positions in Å of the reacting groups and the atoms that hold them, with the vacuum along +z. The minima and saddles are r²SCAN+rVV10's. The slab is periodic in its plane, so two bonded atoms may be printed a cell apart.", "the path's start": "Si66 4.18 1.04 12.53; O77 1.53 -1.05 13.01; O78 3.70 0.17 13.83; Si85 2.50 -0.84 14.28; O138 3.26 -2.10 14.90; F146 1.68 -0.07 15.40; F147 4.37 1.08 16.19; H148 4.04 0.84 15.33", "the saddle": "Si66 4.17 1.01 12.39; O77 1.59 -1.04 13.15; O78 3.79 -0.01 13.65; Si85 2.44 -0.73 14.56; O138 2.87 -2.13 15.21; F146 1.36 0.24 15.22; F147 3.65 0.05 15.81; H148 4.19 0.22 14.60", "the path's end": "Si66 4.18 0.95 12.40; O77 1.33 -1.12 13.42; O78 3.98 -0.15 13.58; Si85 1.83 -1.25 14.95; O138 3.19 -2.12 15.14; F146 0.75 -1.90 15.90; F147 2.03 0.21 15.55; H148 4.00 -1.07 13.28"}, "run_times": ["r²SCAN+rVV10 relaxation, with the learned potential PET-MAD choosing the steps, 10 runs (146 to 148 atoms): 38 to 155 s each on 16 vCPUs (AMD EPYC, Intel Xeon).", "r²SCAN+rVV10 single point, with a search for lower electronic states, 13 runs (146 to 148 atoms): 56 to 123 s each on 16 vCPUs (AMD EPYC, Intel Xeon).", "search for the lowest product with the learned potential PET-MAD and D3(BJ) (148 atoms): 767 s on 16 vCPUs (AMD EPYC).", "search for the step's paths with the learned potential PET-MAD and D3(BJ) (148 atoms): 4,978 s on 16 vCPUs (AMD EPYC).", "starts for a second search with the learned potential PET-MAD and D3(BJ) (148 atoms): 503 s on 8 vCPUs (AMD EPYC).", "searches for saddles and their ends with a learned potential, and not DFT (148 atoms): 66 s on one shared H100.", "single points on a second search's paths with the learned potential PET-MAD and D3(BJ) (148 atoms): 191 s on 4 vCPUs (AMD EPYC).", "r²SCAN+rVV10 relaxation of a molecule in the DFT code, with the learned potential PET-MAD choosing the steps (2 atoms): 11 s on 8 vCPUs (AMD EPYC).", "r²SCAN+rVV10 single point of a molecule in the DFT code, with a search for lower electronic states (2 atoms): 17 s on 8 vCPUs (AMD EPYC).", "r²SCAN+rVV10 search for saddles and their ends in the DFT code, with the learned potential PET-MAD choosing the steps (148 atoms): 581 s on 16 vCPUs (AMD EPYC).", "first guesses at the step's saddles with the learned potential PET-MAD and D3(BJ) (148 atoms): 573 s on 16 vCPUs (AMD EPYC).", "relaxations with a learned potential, and not DFT (148 atoms): 50 s on one shared H100.", "checks of the proposed structures with the learned potential PET-MAD and D3(BJ) (148 atoms): 17 s on 8 vCPUs (AMD EPYC).", "rev-vdW-DF2 single point, with a search for lower electronic states, 2 runs (146 to 148 atoms): 61 to 62 s each on 16 vCPUs (AMD EPYC).", "RPBE single point, with a search for lower electronic states, 2 runs (146 to 148 atoms): 30 to 40 s each on 16 vCPUs (AMD EPYC).", "HSE06-D3(BJ) single point, with a search for lower electronic states, 2 runs (146 to 148 atoms): 12 s each on one H200.", "ωB97M-V single point, with a search for lower electronic states, 2 runs (146 to 148 atoms): 24 to 25 s each on one H200.", "rev-vdW-DF2 single point of a molecule in the DFT code, with a search for lower electronic states (2 atoms): 9 s on 8 vCPUs (AMD EPYC).", "RPBE single point of a molecule in the DFT code, with a search for lower electronic states (2 atoms): 6 s on 8 vCPUs (AMD EPYC).", "HSE06-D3(BJ) single point of a molecule in the DFT code, with a search for lower electronic states (2 atoms): 12 s on 8 vCPUs (AMD EPYC).", "ωB97M-V single point of a molecule in the DFT code, with a search for lower electronic states (2 atoms): 30 s on 8 vCPUs (AMD EPYC).", "rev-vdW-DF2 single points on 3 structures in the DFT code, with a search for lower electronic states (148 atoms): 412 s on 16 vCPUs (Intel Xeon).", "RPBE single points on 3 structures in the DFT code, with a search for lower electronic states (148 atoms): 96 s on 16 vCPUs (AMD EPYC).", "HSE06-D3(BJ) single points on 3 structures in the DFT code, with a search for lower electronic states (148 atoms): 37 s on one H200.", "ωB97M-V single points on 3 structures in the DFT code, with a search for lower electronic states (148 atoms): 67 s on one H200.", "r²SCAN+rVV10 force constants by finite differences in the DFT code, 4 runs (146 to 148 atoms): 471 to 747 s each on 16 vCPUs (AMD EPYC, Intel Xeon).", "r²SCAN+rVV10 force constants by finite differences in the DFT code (2 atoms): 25 s on 8 vCPUs (AMD EPYC).", "single points of a molecule or a capped cluster in HSE06-D3(BJ), ωB97M-V, r²SCAN+rVV10, in a triple-zeta basis, in the DFT code, 7 runs (2 to 13 atoms): 3 to 17 s each on 8 vCPUs (AMD EPYC, AMD EPYC 9755, Intel Xeon).", "CCSD(T) of a molecule or a capped cluster in a triple-zeta basis, with MP2 in a quadruple-zeta one, in the DFT code, 6 runs (11 to 13 atoms): 16 to 89 s each on 16 vCPUs (AMD EPYC, AMD EPYC 9755, Intel Xeon).", "CCSD(T) of a molecule or a capped cluster in a triple-zeta basis, with MP2 in a quadruple-zeta one, in the DFT code (2 atoms): 4 s on 8 vCPUs (AMD EPYC)."]}